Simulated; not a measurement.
{"formula": "HgIn2S4", "space_group": "Fd-3m", "property": "lattice thermal conductivity", "of": {"temperature_K": 300}, "method": {"name": "the phonons' Boltzmann equation with three-phonon, four-phonon and isotope scattering, and wave-like tunnelling between branches, on forces from r²SCAN", "program": "The DFT code, phono3py 4.13 and FourPhonon 1.3, with our own scripts for the force constants", "known_error": "In our test of r²SCAN near 300 K on 44 crystals that are bonded in three dimensions, it lay typically 13% above single crystals' measured values and 50% above polycrystals', and one in ten was off by a factor of 2."}, "notes": ["The conductivity is a mean over directions, for the perfect lattice as it is at 0 K, whether or not that survives to this temperature.", "The force constants were fitted to the forces in 44 randomly displaced supercells, with Born charges found by perturbation theory with r²SCAN.", "The strongest bonds set the cubic forces' share, which says little of a loosely held atom.", "The carriers' medians are weighted by the heat that each mode carries, and that of the free path needn't be the product of the other two. These medians follow whichever modes still carry the heat, so more scattering can raise them.", "Branches are counted from the lowest at each wavevector.", "The phonons' mesh has 729 wavevectors, and a listed mode's share of the heat is that of all its equivalent wavevectors together. The modes nearest Γ also stand for the longer waves that the mesh misses, so their shares, and those of the lowest frequencies, depend on the mesh.", "Tunnelling between branches is in the conductivity, and is left out of the shares of the heat and of the medians.", "Wavevectors q are in the reciprocal axes of the conventional cell.", "The values leave out spin–orbit coupling."], "caution": "The crystal's structure or ground state is in some doubt; see the notes after the results.", "structure": {"origin_choice": 2, "cell": {"a": 10.943}, "sites": [["Hg", "8a", 0.125, 0.125, 0.125], ["In", "16d", 0.5, 0.5, 0.5], ["S", "32e", 0.2601, 0.2601, 0.2601]], "relaxed_in": "r²SCAN", "starting_structure": "a measured one from the Crystallography Open Database"}, "values": {"conductivity_W_per_m_K": 1.6, "isotopically_pure_conductivity_W_per_m_K": 1.6, "conductivity_in_100_nm_grains_W_per_m_K": 1.3, "frequency_below_which_heat_is_carried_in_100_nm_grains_cm-1": {"50%": 66, "90%": 181}, "percent_of_heat_by_the_lowest_three_branches_in_100_nm_grains": 40, "lattice_thermal_diffusivity_mm2_per_s": 0.99, "isochoric_heat_capacity_MJ_per_m3_K": 1.64, "heat_carriers": {"median_free_path_nm": 11, "median_speed_km_per_s": 1.9, "median_lifetime_ps": 6.6, "percent_of_heat_capacity_that_carries_half_the_heat": 1.6}, "frequency_below_which_heat_is_carried_cm-1": {"50%": 38, "90%": 141}, "percent_of_heat_by_frequency_cm-1": {"0 to 25": 26, "25 to 50": 28, "50 to 75": 11, "75 to 100": 12, "100 to 125": 10, "125 to 150": 4, "150 to 175": 1, "175 to 200": 1, "200 to 225": 2, "over 225": 5}, "percent_of_heat_by_branch": {"1": 19, "2": 17, "3": 17, "4": 1, "5": 1, "6": 1, "7 to 42": 46}, "modes_that_carry_the_most_heat": [{"branch": 3, "at": "q = (1/9, 1/9, 1/9)", "equivalent_wavevectors": 8, "frequency_cm-1": 27, "speed_km_per_s": 4.2, "lifetime_ps": 30, "percent_of_heat": 9.5}, {"branch": 1, "at": "q = (2/9, 0, 0)", "equivalent_wavevectors": 6, "frequency_cm-1": 16, "speed_km_per_s": 2.2, "lifetime_ps": 58, "percent_of_heat": 3.6}, {"branch": 2, "at": "q = (2/9, 0, 0)", "equivalent_wavevectors": 6, "frequency_cm-1": 16, "speed_km_per_s": 2.2, "lifetime_ps": 58, "percent_of_heat": 3.6}, {"branch": 3, "at": "q = (2/9, 0, 0)", "equivalent_wavevectors": 6, "frequency_cm-1": 26, "speed_km_per_s": 3.6, "lifetime_ps": 20, "percent_of_heat": 3.4}, {"branch": 2, "at": "q = (1/9, 1/9, 1/9)", "equivalent_wavevectors": 8, "frequency_cm-1": 10, "speed_km_per_s": 1.6, "lifetime_ps": 68, "percent_of_heat": 3.4}, {"branch": 1, "at": "q = (1/9, 1/9, 1/9)", "equivalent_wavevectors": 8, "frequency_cm-1": 10, "speed_km_per_s": 1.6, "lifetime_ps": 68, "percent_of_heat": 3.4}, {"branch": 1, "at": "q = (1/3, 1/9, 1/9)", "equivalent_wavevectors": 24, "frequency_cm-1": 21, "speed_km_per_s": 2.1, "lifetime_ps": 19, "percent_of_heat": 3.3}, {"branch": 2, "at": "q = (2/9, 2/9, 0)", "equivalent_wavevectors": 12, "frequency_cm-1": 23, "speed_km_per_s": 2.0, "lifetime_ps": 29, "percent_of_heat": 2.5}], "heat_capacity_weighted_anharmonic_linewidth_percent_of_frequency": 3.9, "cubic_forces_at_classical_thermal_displacements_percent_of_harmonic": 20, "four_phonon_percent_of_heat_carrying_phonons_scattering": 13, "tunnelling_percent_of_conductivity": 17}, "ground_state": {"method": "r²SCAN", "program": "dft", "energy_above_hull_meV_per_atom": 0, "magnetic_order": "none"}, "notes_on_the_results": {"notes": ["The conductivity would be 13% higher without four-phonon scattering, and 1% higher in the relaxation-time approximation.", "Our own correction for the longest sound waves, which phono3py's mesh samples poorly, gives 10% of the conductivity.", "The grains' walls are taken to scatter every phonon. The conductivity in grains includes 0.26 W/(m K) of tunnelling, which was calculated again with the walls' scattering added to the modes' widths.", "Tunnelling isn't calculated again for the mean values without four-phonon scattering and with one isotope of each element, but is held at 0.27 W/(m K).", "By the fitted force constants, the lowest optical mode at Γ is 46 cm⁻¹, with 49% of its kinetic energy on Hg, 36% on In and 15% on S; and the lowest mode of the waves that double the cell, at L, is 30 cm⁻¹, moving the atoms mostly across the wavevector, with 52% of its kinetic energy on Hg, 35% on In and 13% on S. Under 40 cm⁻¹ the fit can be off by tens of cm⁻¹, and can hide a weak instability. A mode can be low because its atoms are heavy, so these shares needn't show which atom is held most loosely.", "A separate calculation of its harmonic spectrum, by frozen waves, found no imaginary mode at its own wavevectors.", "The remaining notes are on the crystal's structure and ground state.", "Learned potentials relaxed some other structures of this formula and put them higher, and DFT didn't calculate them, so one may still be lower.", "Without spin–orbit coupling, a narrow gap in r²SCAN of a compound of Sb, Te, Hg or Tl can be too wide as well as too narrow."]}, "run_times": {"this_property": ["Drawing of randomly displaced supercells: 1 s on 4 vCPUs (AMD EPYC).", "r²SCAN single point, 17 runs: from 12 s (70 atoms, 6 k-points) to 44 s (70 atoms, 12 k-points) on 16 vCPUs, summing to 5.9 min.", "r²SCAN single point, 29 runs: from 19 s (42 atoms, 9 k-points) to 1.9 min (56 atoms, 12 k-points) on 4 vCPUs, summing to 25 min.", "r²SCAN single point, 2 runs (70 atoms, 2×2×2 k-mesh): 3 s each on one H100 GPU.", "r²SCAN DFPT permittivity and Born charges with their ground state (14 atoms, 4×4×4 k-mesh, 7×7×7 k-mesh for the density and further k-points of its own for the field's response): 56 s on 16 vCPUs (Intel Xeon).", "phono3py and FourPhonon, phonon Boltzmann transport with three-phonon scattering and randomly sampled four-phonon processes, after a fit of force constants to given forces (14 atoms, 729 three-phonon q-points): 1.7 min on 16 vCPUs (AMD EPYC).", "Together these used 3.9 vCPU-hours and 6 s of an H100."]}}